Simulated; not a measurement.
{"material": "amorphous SiO₂/largely crystalline HfO₂ with an oxide layer of 50% Dy and 50% In, at 3.6×10¹⁴ cations/cm²", "family": "thinner and thicker dipole layers between amorphous silica and largely crystalline hafnia", "design": {"dopant": "Dy", "codopant": "In", "share": 50, "cations": 4}, "added_cations_1e14_per_cm2": {"Dy": 1.81, "In": 1.81}, "method": "Learned potentials made this structure. NEP89 quenched the two films, and PET-MAD relaxed them, and then, with every mass set to 25 u, melted the middle of the stack at 5000 K, held it at 3200 K for 4.5 ps, cooled it to 1400 K in 9 ps and then to 100 K, and relaxed it. r²SCAN in our DFT code at 500 eV (PAW, Γ point, dipole correction) then relaxed it for up to 12 steps, towards 0.12 eV/Å. Atoms tagged 0 stayed where the potentials put them, and those tagged 2 moved as one body. The undoped stacks' and crystalline oxides' values were calculated beforehand in our DFT code, with the same PAW files. A threshold shift is the vacuum step of a blank, which is the same stack with a layer of HfO₂, less this stack's. The learned potential is poor for open 4f shells, so it melted Y in place of Dy, and only the DFT relaxation tells the two apart. There Dy is trivalent, with its 4f electrons held in the core, so their levels are left out of the gap. The blank's layer has as many cations as this one. What HSE06 adds to the blank is taken from a blank with eight. No cell was tested for whether bonds still join the silica to the hafnia.", "check_against_measurements": "At this dose the method failed its check. With La, Al and Y, mean shifts from the blank were 0.165 V off, where predicting no shift gives 0.166, though the three came out in the measured order. From the stack with no layer, which wasn't the check's zero, they were 0.05 V off. The measured values were interpolated or scaled from other doses, and the other elements and quantities are unchecked at this one. Measured with Dy alone, in other stacks: about −0.25 V from a 1 nm cap, of which an unknown share reached the interface (Van Elshocht et al., Journal of Vacuum Science and Technology B 27, 209, 2009). No measured shift was compared for In.", "limits": "There is no silicon channel, gate metal or fixed charge, and the layer was put at the interface by hand. The potentials have no explicit long-range electrostatics. PET-MAD's energies favour large dipoles more than r²SCAN's do, so it probably exaggerates differences between layers. The slab's free faces can set its gap. The melt's height is fixed by an assumed volume for each oxide, which the added thickness mostly repeats.", "note": "This is one small glass. Its step scatters from glass to glass by 0.6 to 1.2 V, depending on the layer, so only the mean of many is a prediction. A state's shares are as our DFT code divides it among the atoms, and another division would give other shares.", "caution": "Some of these results are doubtful; see the notes after them.", "zero_of_the_shifts": "The blank only adds HfO₂ to HfO₂, which should shift nothing, yet its vacuum step lies 0.21 ± 0.05 V from that of the stack with no layer, for an unknown cause. So the zero of these shifts is unsure by about that much, and those from the blank were mostly more negative than the measured ones. This layer's mean shift is negative from the blank and positive from the stack with no layer, so the calculation doesn't show which way it moves a threshold.", "threshold_shift_of_all_cells_V": {"mean": -0.118, "standard_error": 0.064, "cells": 128, "mean_from_the_stack_with_no_layer": 0.095}, "r2SCAN": {"vacuum_step_hafnia_less_silica_eV": -1.517, "slab_gap_eV": 2.642, "highest_filled_state_shares": {"O": 0.95, "Si": 0.0, "Hf": 0.04, "In": 0.0, "Dy": 0.0}, "lowest_empty_state_shares": {"O": 0.46, "Si": 0.02, "Hf": 0.06, "In": 0.45, "Dy": 0.02}, "threshold_shift_V": -0.326, "largest_force_left_eV_per_angstrom": 0.072, "dopants": {"Dy": {"effective_coordination_number": 5.23, "oxygen_bond_angstrom": 2.262, "share_of_its_oxygens_on_Si": 0.64, "share_of_its_oxygens_on_Hf": 0.64}, "In": {"effective_coordination_number": 3.68, "oxygen_bond_angstrom": 2.125, "share_of_its_oxygens_on_Si": 0.25, "share_of_its_oxygens_on_Hf": 0.75}}, "Si_O_Si_bridges": 42, "oxygens_on_one_Si": 12, "O_O_bonds": 0}, "structure_from_the_learned_potentials": {"cell_angstrom": [10.5, 10.5, 28.0], "elements": "O Si O Si O O O Si Si Si Si O O O O O O O Si O O O O O O O O Si Si O O O Si Si Si Si O O O O O Si O Si Si O O Si O O O Si Si Si O O Si O O O O O O O O O O Si Si O O Si O O O Hf Hf O O O O Hf Hf O O Hf O O O Hf Hf O Hf O O O O O O Hf Hf Hf O Hf Hf O O O O O O O O O Hf Hf Hf O O O O Hf Hf O O O Hf O O Hf O Hf Hf O Hf O O O O Hf O O O O O In O O O O Dy In O Dy", "tags": "0001110010001000011100110010001011000011000011100001111111001111101111101221112211222212211111211122221112111111111222212222221111212121221222221111111111", "positions_angstrom": [[5.39, 8.342, 5.89], [2.246, 3.444, 5.974], [2.34, 6.485, 7.958], [3.562, 8.942, 11.094], [9.063, 5.3, 10.719], [7.576, 6.625, 15.453], [1.194, 2.421, 5.256], [0.856, 8.887, 6.472], [7.693, 4.621, 10.172], [4.861, 2.137, 6.588], [2.404, 6.354, 6.329], [0.125, 1.775, 7.581], [9.57, 9.593, 10.469], [1.341, 10.381, 6.035], [5.27, 7.155, 8.205], [6.27, 3.005, 6.6], [5.158, 4.375, 8.449], [3.242, 3.812, 10.015], [1.913, 1.169, 11.16], [2.638, 3.847, 15.418], [3.773, 2.955, 5.681], [7.704, 4.504, 8.484], [8.664, 10.434, 12.774], [3.566, 4.796, 12.47], [3.962, 6.274, 5.96], [1.108, 8.76, 8.07], [2.498, 8.026, 10.228], [6.443, 4.4, 7.453], [5.823, 9.786, 6.504], [7.312, 9.922, 5.915], [7.312, 0.485, 10.254], [1.628, 7.661, 5.734], [8.679, 7.397, 16.355], [6.824, 1.875, 10.945], [0.986, 2.712, 8.561], [5.941, 8.342, 9.061], [6.418, 5.698, 6.461], [5.719, 9.681, 8.132], [3.021, 10.483, 11.03], [0.16, 8.792, 12.806], [4.353, 1.982, 8.139], [0.433, 1.247, 6.078], [5.031, 0.62, 6.03], [8.786, 10.09, 6.467], [9.996, 9.974, 11.979], [5.026, 8.538, 10.413], [2.786, 8.9, 15.551], [1.553, 7.498, 8.971], [9.752, 8.802, 6.204], [9.444, 0.815, 5.616], [1.853, 4.984, 5.639], [2.603, 3.973, 11.515], [0.087, 5.15, 10.243], [6.03, 6.116, 15.296], [0.542, 0.714, 11.896], [2.433, 2.43, 12.053], [7.549, 0.722, 13.616], [5.376, 2.385, 10.437], [0.121, 3.906, 9.208], [8.699, 10.322, 8.083], [7.493, 8.4, 9.48], [6.465, 5.376, 10.906], [0.742, 9.301, 16.945], [0.382, 6.609, 9.601], [1.571, 1.702, 9.679], [2.088, 3.343, 7.573], [1.187, 4.771, 11.372], [8.265, 9.858, 9.559], [4.51, 3.139, 9.278], [7.86, 3.051, 10.626], [6.444, 10.293, 14.365], [5.295, 6.881, 6.604], [8.333, 1.421, 14.884], [7.753, 0.48, 22.74], [7.425, 9.23, 20.926], [1.058, 5.358, 15.059], [4.951, 2.462, 18.533], [6.192, 7.53, 19.107], [10.194, 0.485, 22.689], [4.896, 9.236, 20.73], [0.683, 0.41, 19.114], [2.102, 3.855, 17.42], [1.063, 3.98, 21.215], [2.502, 3.979, 22.742], [4.943, 7.484, 22.688], [8.899, 5.73, 22.315], [3.176, 2.022, 17.565], [7.753, 3.98, 22.744], [2.176, 2.23, 20.927], [10.033, 2.112, 18.612], [5.098, 5.791, 18.646], [3.708, 4.262, 18.52], [4.616, 9.298, 14.669], [5.84, 0.517, 18.882], [2.503, 0.479, 22.741], [5.807, 2.324, 16.69], [1.705, 6.905, 14.058], [0.091, 3.908, 14.148], [7.425, 2.231, 20.928], [3.648, 5.729, 22.316], [3.648, 9.228, 22.315], [6.313, 3.981, 21.216], [3.907, 8.621, 12.662], [9.823, 5.271, 18.594], [4.94, 9.118, 18.573], [2.175, 9.23, 20.927], [0.903, 3.861, 19.12], [3.725, 7.373, 18.71], [8.782, 3.66, 18.62], [0.168, 4.749, 16.855], [6.742, 1.678, 12.575], [6.121, 4.028, 19.123], [5.414, 5.847, 16.729], [0.975, 0.282, 14.828], [2.286, 0.446, 16.491], [1.062, 0.48, 21.216], [8.899, 2.23, 22.317], [10.194, 3.985, 22.686], [10.148, 2.237, 20.731], [5.475, 9.284, 16.605], [7.754, 7.48, 22.741], [1.063, 7.48, 21.213], [8.898, 9.23, 22.316], [2.503, 7.478, 22.739], [10.147, 9.239, 20.73], [10.146, 5.739, 20.73], [2.178, 7.832, 17.581], [8.766, 6.742, 17.833], [8.773, 0.61, 18.178], [0.874, 8.588, 14.625], [2.175, 5.729, 20.927], [9.968, 9.397, 18.484], [6.312, 7.48, 21.215], [3.12, 9.761, 17.982], [6.312, 0.479, 21.215], [2.233, 6.03, 16.792], [7.426, 5.729, 20.929], [10.194, 7.485, 22.686], [0.723, 7.6, 18.982], [3.648, 2.229, 22.317], [4.898, 2.236, 20.733], [4.943, 3.984, 22.688], [4.944, 0.482, 22.687], [4.896, 5.739, 20.732], [0.705, 2.068, 16.887], [10.404, 2.04, 14.798], [10.102, 7.207, 15.517], [5.707, 4.792, 14.355], [3.841, 0.819, 15.109], [8.517, 8.977, 16.765], [5.12, 6.149, 12.419], [4.53, 2.997, 15.161], [5.336, 7.327, 14.423], [7.103, 0.363, 16.647]]}, "structure_after_r2SCAN": {"cell_angstrom": [10.5, 10.5, 28.0], "elements": "O Si O Si O O O Si Si Si Si O O O O O O O Si O O O O O O O O Si Si O O O Si Si Si Si O O O O O Si O Si Si O O Si O O O Si Si Si O O Si O O O O O O O O O O Si Si O O Si O O O Hf Hf O O O O Hf Hf O O Hf O O O Hf Hf O Hf O O O O O O Hf Hf Hf O Hf Hf O O O O O O O O O Hf Hf Hf O O O O Hf Hf O O O Hf O O Hf O Hf Hf O Hf O O O O Hf O O O O O In O O O O Dy In O Dy", "tags": "0001110010001000011100110010001011000011000011100001111111001111101111101221112211222212211111211122221112111111111222212222221111212121221222221111111111", "positions_angstrom": [[5.39, 8.342, 5.89], [2.246, 3.444, 5.974], [2.34, 6.485, 7.958], [3.582, 8.876, 11.061], [9.07, 5.282, 10.726], [7.847, 6.223, 15.076], [1.194, 2.421, 5.256], [0.856, 8.887, 6.472], [7.72, 4.578, 10.161], [4.861, 2.137, 6.588], [2.404, 6.354, 6.329], [0.125, 1.775, 7.581], [9.666, 9.472, 10.319], [1.341, 10.381, 6.035], [5.27, 7.155, 8.205], [6.27, 3.005, 6.6], [5.158, 4.375, 8.449], [3.288, 3.77, 10.05], [1.913, 1.071, 11.106], [2.898, 3.347, 15.128], [3.773, 2.955, 5.681], [7.704, 4.504, 8.484], [8.718, 10.158, 12.594], [3.504, 4.587, 12.573], [3.962, 6.274, 5.96], [1.108, 8.76, 8.07], [2.525, 7.974, 10.203], [6.443, 4.4, 7.453], [5.823, 9.786, 6.504], [7.312, 9.922, 5.915], [7.37, 0.432, 10.242], [1.628, 7.661, 5.734], [8.942, 6.978, 15.997], [6.892, 1.825, 10.923], [0.986, 2.712, 8.561], [5.941, 8.342, 9.061], [6.418, 5.698, 6.461], [5.719, 9.681, 8.132], [3.045, 10.411, 10.999], [0.291, 8.548, 12.578], [4.353, 1.982, 8.139], [0.433, 1.247, 6.078], [5.031, 0.62, 6.03], [8.786, 10.09, 6.467], [10.085, 9.76, 11.846], [5.049, 8.54, 10.399], [3.014, 8.484, 15.348], [1.553, 7.498, 8.971], [9.752, 8.802, 6.204], [9.444, 0.815, 5.616], [1.853, 4.984, 5.639], [2.575, 3.855, 11.522], [0.094, 5.145, 10.247], [6.294, 5.746, 14.962], [0.555, 0.573, 11.844], [2.415, 2.306, 12.017], [7.698, 0.507, 13.484], [5.438, 2.346, 10.427], [0.121, 3.906, 9.208], [8.699, 10.322, 8.083], [7.498, 8.363, 9.457], [6.452, 5.293, 10.843], [0.964, 8.832, 16.643], [0.389, 6.603, 9.608], [1.576, 1.669, 9.651], [2.088, 3.343, 7.573], [1.208, 4.724, 11.348], [8.3, 9.799, 9.533], [4.553, 3.118, 9.286], [7.92, 3.007, 10.606], [6.609, 10.042, 14.185], [5.295, 6.881, 6.604], [8.566, 1.127, 14.722], [8.004, -0.008, 22.41], [7.676, 8.742, 20.597], [1.403, 4.997, 14.706], [5.174, 1.999, 18.22], [6.461, 7.058, 18.79], [10.445, -0.003, 22.36], [5.147, 8.749, 20.401], [0.939, -0.072, 18.771], [2.354, 3.408, 17.097], [1.313, 3.492, 20.886], [2.753, 3.491, 22.412], [5.194, 6.997, 22.359], [9.15, 5.242, 21.986], [3.362, 1.554, 17.377], [8.004, 3.492, 22.414], [2.426, 1.742, 20.598], [10.262, 1.651, 18.308], [5.392, 5.316, 18.312], [3.988, 3.823, 18.146], [4.809, 9.007, 14.494], [6.104, 0.053, 18.569], [2.754, -0.009, 22.412], [6.013, 1.885, 16.38], [1.964, 6.609, 13.732], [0.386, 3.543, 13.851], [7.676, 1.744, 20.599], [3.898, 5.242, 21.987], [3.899, 8.741, 21.986], [6.563, 3.494, 20.887], [3.927, 8.45, 12.591], [10.104, 4.842, 18.246], [5.18, 8.642, 18.281], [2.426, 8.742, 20.598], [1.152, 3.402, 18.798], [3.998, 6.885, 18.374], [9.061, 3.228, 18.239], [0.495, 4.377, 16.525], [6.856, 1.559, 12.551], [6.378, 3.543, 18.8], [5.739, 5.421, 16.409], [1.214, -0.102, 14.589], [2.481, 0.023, 16.288], [1.313, -0.008, 20.886], [9.15, 1.743, 21.988], [10.445, 3.498, 22.356], [10.399, 1.749, 20.402], [5.74, 8.863, 16.351], [8.004, 6.992, 22.411], [1.314, 6.992, 20.884], [9.149, 8.742, 21.986], [2.754, 6.991, 22.41], [10.398, 8.752, 20.4], [10.397, 5.251, 20.401], [2.452, 7.375, 17.261], [9.048, 6.326, 17.479], [9.013, 0.124, 17.936], [1.101, 8.236, 14.357], [2.426, 5.241, 20.597], [10.2, 8.91, 18.17], [6.563, 6.992, 20.886], [3.363, 9.29, 17.736], [6.563, -0.008, 20.885], [2.568, 5.607, 16.4], [7.676, 5.242, 20.6], [10.445, 6.997, 22.357], [0.984, 7.094, 18.657], [3.899, 1.741, 21.988], [5.148, 1.748, 20.403], [5.194, 3.496, 22.359], [5.195, -0.006, 22.358], [5.147, 5.251, 20.402], [0.926, 1.653, 16.596], [10.666, 1.679, 14.51], [10.363, 6.79, 15.174], [5.892, 4.463, 14.008], [4.021, 0.415, 14.911], [8.766, 8.555, 16.403], [5.032, 5.979, 12.288], [4.822, 2.639, 14.82], [5.56, 7.006, 14.183], [7.35, -0.063, 16.429]]}, "notes_on_the_results": {"known_limit": "Where our DFT code holds a lanthanide's 4f shell in the core, it uses pslibrary's PAW files with an added f projector. That projector was set by agreement with VASP, so a repeat in VASP isn't wholly independent. "}, "run_times": ["melt and quench of 2 cells with the learned potential PET-MAD, 64 runs (154 atoms): 1,740 to 5,097 s each on 4 vCPUs (AMD EPYC, Intel Xeon).", "r²SCAN relaxation in our DFT code, 128 runs (154 atoms): 79 to 1,364 s each on 16 vCPUs (AMD EPYC, Intel Xeon).", "HSE06 single point in our DFT code, 4 runs (154 atoms): 399 to 471 s each on 16 vCPUs (AMD EPYC)."]}